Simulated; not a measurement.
{"formula": "Fe6Ge5", "space_group": "C2/m", "property": "lattice thermal conductivity", "of": {"temperature_K": 600}, "method": {"name": "the phonons' Boltzmann equation with three-phonon, four-phonon and isotope scattering but none by electrons or spins, and wave-like tunnelling between branches, on forces from r²SCAN", "program": "The DFT code, phono3py 4.13 and FourPhonon 1.3, with our own scripts for the force constants", "known_error": "In our test on six metals, against the lattice's part in published calculations that have the electrons' scattering, three came within 15% and three were about 2 to 4 times too high, and four carbides and nitrides that we checked for their high values were 4 to 9 times too high."}, "notes": ["The conductivity is a mean over directions, for the perfect lattice as it is at 0 K, whether or not that survives to this temperature.", "The force constants were fitted to the forces in 70 randomly displaced supercells, without the long-range forces of Born charges, which need a gap.", "The forces are those of the ferromagnetic state that was calculated, at 0 K. Heat that the spins carry is left out, and so is their scattering of phonons. That scattering would lower the lattice's part, above all where the spins are disordered.", "In r²SCAN the crystal has no gap, or one of under 0.1 eV. Heat that electrons carry, which is most of a good metal's, is left out, and so is their scattering of phonons. In our test, InAs, InSb and black phosphorus, whose calculated gaps are under 0.1 eV, came within 13% of their measured conductivities. Cu, TiC and θ-TaN came within 15% of the lattice's part in published calculations that have that scattering, but W was 4 times as high. Al was about 2 to 3.5 times as high as published even without it. TiN, HfN, TaC and NbC, which were checked for their high values, were 4 to 9 times as high as published lattice parts.", "The strongest bonds set the cubic forces' share, which says little of a loosely held atom.", "The carriers' medians are weighted by the heat that each mode carries, and that of the free path needn't be the product of the other two. These medians follow whichever modes still carry the heat, so more scattering can raise them.", "Branches are counted from the lowest at each wavevector.", "The phonons' mesh has 250 wavevectors, and a listed mode's share of the heat is that of all its equivalent wavevectors together. The modes nearest Γ also stand for the longer waves that the mesh misses, so their shares, and those of the lowest frequencies, depend on the mesh.", "Tunnelling between branches is in the conductivity, and is left out of the shares of the heat and of the medians.", "The grains' walls are taken to scatter every phonon. The values by axis within one grain have the bulk crystal's tunnelling.", "An element's sites are numbered in the order in which the structure lists them.", "The heat capacity and the diffusivity too are the vibrations' alone.", "The supercells' electrons are smeared by 0.2 eV, which weakens any anomaly that comes from the Fermi surface.", "Wavevectors q are in the reciprocal axes of the conventional cell.", "The remaining notes are on the crystal's structure and ground state.", "r²SCAN puts the magnetic metals Cr, Fe and Co too low in energy beside many of their compounds, so one that has been made can seem unstable, most of all where that element is among its competing phases.", "r²SCAN can give a metal moments that are too large, or that the real one lacks, and can choose the wrong order."], "caution": "Some of these results are doubtful; see the notes after them.", "structure": {"cell": {"a": 9.848, "b": 7.941, "c": 7.772, "beta": 107.58}, "sites": [["Fe", "4e", 0.25, 0.25, 0], ["Fe", "4g", 0, 0.2514, 0], ["Fe", "4i", 0.0634, 0, 0.7728], ["Fe", "4i", 0.387, 0, 0.52], ["Fe", "8j", 0.1988, 0.247, 0.3231], ["Ge", "4i", 0.1386, 0, 0.5018], ["Ge", "4i", 0.151, 0, 0.1108], ["Ge", "4i", 0.346, 0, 0.8849], ["Ge", "8j", 0.0603, 0.3024, 0.7123]], "relaxed_in": "r²SCAN", "starting_structure": "a calculated one from the Materials Project"}, "values": {"conductivity_W_per_m_K": 1.6, "conductivity_by_axis_W_per_m_K": {"a": 1.9, "b": 1.7, "c": 1.4}, "principal_conductivities_W_per_m_K": [1.3, 1.7, 1.9], "isotopically_pure_conductivity_W_per_m_K": 1.6, "conductivity_in_100_nm_grains_W_per_m_K": 1.5, "conductivity_by_axis_within_one_100_nm_grain_W_per_m_K": {"a": 1.8, "b": 1.6, "c": 1.3}, "frequency_below_which_heat_is_carried_in_100_nm_grains_cm-1": {"50%": 63, "90%": 185}, "percent_of_heat_by_the_lowest_three_branches_in_100_nm_grains": 60, "lattice_thermal_diffusivity_mm2_per_s": 0.53, "isochoric_heat_capacity_MJ_per_m3_K": 3.09, "heat_carriers": {"median_free_path_nm": 5.3, "median_speed_km_per_s": 2.5, "median_lifetime_ps": 1.9, "percent_of_heat_capacity_that_carries_half_the_heat": 0.85}, "frequency_below_which_heat_is_carried_cm-1": {"50%": 59, "90%": 178}, "percent_of_heat_by_frequency_cm-1": {"0 to 25": 7, "25 to 50": 32, "50 to 75": 23, "75 to 100": 13, "100 to 125": 7, "125 to 150": 5, "150 to 175": 4, "175 to 200": 3, "200 to 225": 2, "over 225": 4}, "percent_of_heat_by_branch": {"1": 19, "2": 24, "3": 21, "4": 3, "5": 3, "6": 2, "7 to 66": 29}, "modes_that_carry_the_most_heat": [{"branch": 3, "at": "q = (0, 0, 1/5)", "equivalent_wavevectors": 2, "frequency_cm-1": 47, "speed_km_per_s": 5.0, "lifetime_ps": 6.2, "percent_of_heat": 3.6}, {"branch": 3, "at": "q = (0, 1/5, 0)", "equivalent_wavevectors": 2, "frequency_cm-1": 46, "speed_km_per_s": 5.3, "lifetime_ps": 5.5, "percent_of_heat": 3.6}, {"branch": 3, "at": "q = (1/5, 1/5, 0)", "equivalent_wavevectors": 4, "frequency_cm-1": 52, "speed_km_per_s": 4.5, "lifetime_ps": 3.8, "percent_of_heat": 2.8}, {"branch": 3, "at": "q = (1/5, 0, 0)", "equivalent_wavevectors": 2, "frequency_cm-1": 39, "speed_km_per_s": 5.5, "lifetime_ps": 4.8, "percent_of_heat": 2.6}, {"branch": 2, "at": "q = (0, 1/5, 1/5)", "equivalent_wavevectors": 4, "frequency_cm-1": 38, "speed_km_per_s": 2.9, "lifetime_ps": 6.3, "percent_of_heat": 2.1}, {"branch": 3, "at": "q = (0, 1/5, 1/5)", "equivalent_wavevectors": 4, "frequency_cm-1": 63, "speed_km_per_s": 4.9, "lifetime_ps": 2.2, "percent_of_heat": 2.0}, {"branch": 2, "at": "q = (1/5, 1/5, 0)", "equivalent_wavevectors": 4, "frequency_cm-1": 38, "speed_km_per_s": 3.6, "lifetime_ps": 4.1, "percent_of_heat": 1.9}, {"branch": 1, "at": "q = (1/5, 0, 0)", "equivalent_wavevectors": 2, "frequency_cm-1": 17, "speed_km_per_s": 2.3, "lifetime_ps": 19, "percent_of_heat": 1.8}], "heat_capacity_weighted_anharmonic_linewidth_percent_of_frequency": 4.8, "cubic_forces_at_classical_thermal_displacements_percent_of_harmonic": 26, "four_phonon_percent_of_heat_carrying_phonons_scattering": 11, "tunnelling_percent_of_conductivity": 41}, "ground_state": {"method": "r²SCAN", "program": "dft", "energy_above_hull_meV_per_atom": 103, "magnetic_order": "ferromagnetic"}, "notes_on_the_results": {"notes": ["The direction of the lowest principal value lies 8° from the normal to a and b.", "The conductivity would be 8% higher without four-phonon scattering, and unchanged in the relaxation-time approximation.", "Our own correction for the longest sound waves, which phono3py's mesh samples poorly, gives 9% of the conductivity.", "Tunnelling isn't calculated again for the mean values without four-phonon scattering, with one isotope of each element and in grains, but is held at 0.67 W/(m K).", "By the fitted force constants, the lowest optical mode at Γ is 65 cm⁻¹, with 56% of its kinetic energy on Fe (34% on Fe5 and 13% on Fe4) and 44% on Ge (33% on Ge4); and the lowest mode of the waves that double the cell, at q = (0, 0, 1/2), is 38 cm⁻¹, moving the atoms mostly along a, with 54% of its kinetic energy on Ge (26% on Ge4 and 16% on Ge3) and 46% on Fe (18% on Fe5 and 11% on Fe2). Under 40 cm⁻¹ the fit can be off by tens of cm⁻¹, and can hide a weak instability.", "At 600 K its phonons are strongly damped. Heat then also shifts their frequencies, which is left out, and can change the value by a third or more.", "A separate calculation of its harmonic spectrum, by frozen waves, found no imaginary mode at its own wavevectors."]}, "run_times": {"this_property": ["Drawing of randomly displaced supercells: 2 s on 4 vCPUs (AMD EPYC).", "r²SCAN single point, 72 runs (spin-polarised): from 2.2 min (66 atoms, 24 k-points) to 7.8 min (110 atoms, 24 k-points) on 16 vCPUs (AMD EPYC), summing to 5.7 h.", "r²SCAN single point, 2 runs (110 atoms, 36 k-points, spin-polarised): 5.0 to 6.9 min each on 32 vCPUs (AMD EPYC).", "phono3py and FourPhonon, phonon Boltzmann transport with three-phonon scattering and randomly sampled four-phonon processes, after a fit of force constants to given forces (22 atoms, 250 three-phonon q-points): 5.5 min on 16 vCPUs (Intel Xeon).", "Together these used 100 vCPU-hours."]}}